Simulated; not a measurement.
{"material": "amorphous SiO₂/largely crystalline HfO₂ with an oxide layer of 75% Dy and 25% Ca", "family": "dipole layers between amorphous silica and largely crystalline hafnia", "design": {"dopant": "Ca", "codopant": "Dy", "share": 75}, "added_cations_1e14_per_cm2": {"Ca": 1.81, "Dy": 5.44}, "method": "Learned potentials made this structure. NEP89 quenched the two films, and PET-MAD relaxed them, and then, with every mass set to 25 u, melted the middle of the stack at 5000 K, held it at 3200 K for 4.5 ps, cooled it to 1400 K in 9 ps and then to 100 K, and relaxed it. r²SCAN in our DFT code at 500 eV (PAW, Γ point, dipole correction) then relaxed it for up to 12 steps, towards 0.12 eV/Å. Atoms tagged 0 stayed where the potentials put them, and those tagged 2 moved as one body. The undoped stacks' and crystalline oxides' values were calculated beforehand in our DFT code, with the same PAW files. A threshold shift is the vacuum step of a blank, which is the same stack with a layer of HfO₂, less this stack's. The learned potential is poor for open 4f shells, so it melted Y in place of Dy, and only the DFT relaxation tells the two apart. There Dy is trivalent, with its 4f electrons held in the core, so their levels are left out of the gap.", "check_against_measurements": "This method missed its check: for six elements, differences between mean shifts were 0.32 V off, where 0.25 was allowed and predicting no change gives 0.44. That supports a large change's direction, and not its size. The other quantities are unchecked. No measured shift was compared for Ca. Measured with Dy alone, in other stacks: about −0.25 V from a 1 nm cap, of which an unknown share reached the interface (Van Elshocht et al., Journal of Vacuum Science and Technology B 27, 209, 2009).", "limits": "There is no silicon channel, gate metal or fixed charge, and the layer was put at the interface by hand. The potentials have no explicit long-range electrostatics. PET-MAD's energies favour large dipoles more than r²SCAN's do, so it probably exaggerates differences between layers. The slab's free faces can set its gap. The melt's height is fixed by an assumed volume for each oxide, which the added thickness mostly repeats.", "note": "This is one small glass. Its step scatters from glass to glass by 0.6 to 1.2 V, depending on the layer, so only the mean of many is a prediction. A state's shares are as our DFT code divides it among the atoms, and another division would give other shares.", "caution": "Some of these results are doubtful; see the notes after them.", "zero_of_the_shifts": "The blank only adds HfO₂ to HfO₂, which should shift nothing, yet its vacuum step lies 0.26 ± 0.05 V from that of the stack with no layer, for an unknown cause. So the zero of these shifts is unsure by about that much, and those from the blank were mostly more negative than the measured ones.", "threshold_shift_of_all_cells_V": {"mean": -0.595, "standard_error": 0.078, "cells": 128, "mean_from_the_stack_with_no_layer": -0.33}, "r2SCAN": {"vacuum_step_hafnia_less_silica_eV": -1.975, "slab_gap_eV": 3.179, "highest_filled_state_shares": {"Si": 0.03, "O": 0.95, "Hf": 0.0, "Dy": 0.01, "Ca": 0.01}, "lowest_empty_state_shares": {"Si": 0.0, "O": 0.4, "Hf": 0.6, "Dy": 0.0, "Ca": 0.0}, "threshold_shift_V": 0.058, "largest_force_left_eV_per_angstrom": 0.085, "dopants": {"Ca": {"effective_coordination_number": 3.86, "oxygen_bond_angstrom": 2.312, "share_of_its_oxygens_on_Si": 0.78, "share_of_its_oxygens_on_Hf": 0.22}, "Dy": {"effective_coordination_number": 5.69, "oxygen_bond_angstrom": 2.27, "share_of_its_oxygens_on_Si": 0.38, "share_of_its_oxygens_on_Hf": 0.75}}, "Si_O_Si_bridges": 41, "oxygens_on_one_Si": 14, "O_O_bonds": 0}, "structure_from_the_learned_potentials": {"cell_angstrom": [10.5, 10.5, 29.0], "elements": "Si Si O O Si O Si O O O O O Si O O O Si O O O O Si O O Si O O O O O Si O O O O O O Si O O Si O O O Si O O O O O O Si O Si O O O Si O Si Si O Si Si Si Si Si O Si O Si O O O O Hf O Hf O O Hf O O Hf Hf Hf O Hf Hf O Hf O O O O O O O O Hf Hf O O O Hf Hf O Hf O O O O O Hf O O Hf Hf O O O Hf O O O O O Hf O O O Hf Hf O O O O Hf Hf Hf O O O O O O O Dy O O O O Dy O Dy Dy O Ca O Ca O Dy Dy", "tags": "1110110010101001010011110011100110001110111001110010000001111010000001102221222211111211211112222121222122122211211222111121112111222122112121211111111111111111111", "positions_angstrom": [[10.236, 7.063, 11.491], [9.813, 4.303, 11.425], [9.499, 7.616, 10.122], [8.092, 8.083, 7.81], [0.083, 2.324, 9.071], [9.237, 6.834, 12.795], [3.524, 4.917, 7.835], [3.116, 3.634, 6.891], [2.119, 9.624, 10.458], [4.098, 6.416, 5.344], [4.353, 3.091, 11.306], [0.769, 2.7, 5.914], [10.062, 0.29, 13.572], [2.774, 8.664, 6.313], [2.64, 6.227, 7.476], [7.311, 1.59, 9.97], [5.498, 5.743, 5.976], [10.273, 3.172, 10.404], [1.29, 6.825, 5.388], [4.812, 10.078, 5.908], [4.382, 8.175, 10.156], [4.525, 4.507, 10.561], [0.229, 5.572, 11.036], [4.54, 0.233, 10.749], [6.309, 0.128, 6.102], [5.06, 5.32, 7.482], [6.268, 8.952, 14.965], [4.413, 5.831, 11.521], [3.397, 4.631, 9.41], [6.863, 2.955, 7.545], [2.055, 2.389, 6.87], [4.875, 2.039, 8.987], [5.35, 8.112, 12.609], [10.346, 6.828, 7.729], [1.585, 2.335, 8.429], [8.13, 5.674, 8.823], [0.582, 0.498, 12.297], [4.235, 2.15, 14.623], [7.771, 3.839, 15.455], [6.619, 6.899, 5.92], [1.27, 0.481, 10.815], [0.101, 0.796, 9.698], [6.669, 6.846, 10.728], [3.594, 10.123, 8.343], [2.75, 7.057, 6.082], [8.206, 4.717, 11.321], [6.011, 4.487, 9.927], [2.638, 2.587, 14.218], [6.418, 1.572, 5.342], [9.166, 7.465, 5.488], [9.954, 3.903, 12.983], [3.431, 10.082, 6.736], [10.021, 4.987, 5.977], [7.791, 7.989, 6.202], [2.642, 0.963, 6.372], [6.151, 4.342, 5.368], [6.517, 0.387, 7.687], [5.176, 7.263, 11.251], [0.909, 7.808, 12.301], [3.656, 9.604, 9.899], [4.034, 1.787, 10.362], [9.66, 3.036, 7.898], [7.27, 5.425, 10.173], [9.029, 7.041, 8.649], [10.364, 6.546, 6.118], [6.956, 3.012, 5.912], [6.589, 1.735, 8.572], [8.534, 3.008, 5.515], [9.867, 3.431, 6.323], [2.429, 1.635, 10.696], [5.378, 7.837, 14.238], [7.341, 9.453, 5.649], [6.064, 7.4, 23.651], [8.456, 9.148, 21.644], [3.256, 0.399, 23.599], [8.312, 5.886, 19.532], [5.735, 2.149, 21.84], [9.873, 0.395, 22.13], [6.063, 0.4, 23.652], [3.206, 9.15, 21.642], [0.268, 7.403, 17.776], [7.685, 2.84, 17.928], [1.448, 5.907, 18.61], [0.549, 0.145, 18.278], [0.899, 3.46, 14.371], [7.207, 9.148, 23.229], [1.328, 7.68, 16.104], [8.489, 1.954, 19.516], [4.622, 7.399, 22.125], [4.197, 5.611, 17.609], [3.246, 9.323, 19.528], [9.495, 3.956, 19.916], [4.874, 2.17, 18.014], [5.735, 5.648, 21.839], [3.206, 2.15, 21.642], [0.814, 0.396, 23.655], [3.206, 5.652, 21.643], [6.846, 5.528, 18.267], [8.504, 3.9, 23.604], [0.329, 4.106, 18.266], [1.959, 5.646, 23.23], [6.063, 3.9, 23.653], [0.484, 9.148, 21.842], [7.077, 8.906, 17.613], [7.208, 5.648, 23.23], [1.959, 2.147, 23.23], [7.789, 0.76, 16.175], [7.208, 2.148, 23.23], [0.814, 3.897, 23.658], [3.254, 3.899, 23.598], [7.071, 7.535, 19.844], [4.094, 7.366, 19.855], [8.456, 2.15, 21.645], [0.385, 7.343, 14.248], [3.851, 7.833, 14.798], [3.256, 7.399, 23.601], [9.871, 7.397, 22.13], [4.622, 3.9, 22.126], [4.525, 0.342, 20.049], [9.669, 0.285, 19.995], [1.314, 0.329, 16.572], [3.252, 5.443, 19.366], [0.484, 5.647, 21.843], [10.15, 1.665, 14.555], [8.497, 0.019, 13.321], [0.197, 3.671, 16.266], [0.483, 2.147, 21.845], [3.59, 2.135, 19.484], [4.473, 3.948, 20.042], [2.148, 0.648, 19.363], [0.815, 7.397, 23.654], [1.96, 9.146, 23.229], [9.871, 3.896, 22.131], [1.501, 8.746, 18.733], [8.505, 7.399, 23.604], [8.505, 0.398, 23.602], [7.206, 0.454, 19.271], [8.206, 9.156, 19.377], [4.623, 0.4, 22.127], [8.863, 2.398, 16.202], [5.734, 9.15, 21.839], [9.639, 7.464, 19.865], [8.456, 5.651, 21.645], [9.564, 5.708, 17.909], [9.612, 9.162, 17.743], [2.139, 3.536, 18.968], [4.196, 9.231, 17.717], [5.653, 7.358, 18.148], [9.171, 7.074, 15.356], [0.015, 9.448, 14.437], [4.177, 0.825, 15.659], [4.653, 3.554, 15.402], [5.862, 0.324, 17.273], [5.986, 6.332, 14.524], [2.857, 9.568, 15.881], [8.003, 5.576, 14.155], [10.056, 2.022, 18.112], [3.523, 5.589, 15.253], [1.344, 5.455, 14.382], [6.7, 0.854, 12.09], [5.243, 1.73, 13.471], [8.327, 9.234, 15.517], [5.913, 3.921, 17.126]]}, "structure_after_r2SCAN": {"cell_angstrom": [10.5, 10.5, 29.0], "elements": "Si Si O O Si O Si O O O O O Si O O O Si O O O O Si O O Si O O O O O Si O O O O O O Si O O Si O O O Si O O O O O O Si O Si O O O Si O Si Si O Si Si Si Si Si O Si O Si O O O O Hf O Hf O O Hf O O Hf Hf Hf O Hf Hf O Hf O O O O O O O O Hf Hf O O O Hf Hf O Hf O O O O O Hf O O Hf Hf O O O Hf O O O O O Hf O O O Hf Hf O O O O Hf Hf Hf O O O O O O O Dy O O O O Dy O Dy Dy O Ca O Ca O Dy Dy", "tags": "1110110010101001010011110011100110001110111001110010000001111010000001102221222211111211211112222121222122122211211222111121112111222122112121211111111111111111111", "positions_angstrom": [[10.398, 6.956, 11.288], [9.809, 4.214, 11.282], [9.556, 7.653, 10.073], [8.092, 8.083, 7.81], [0.068, 2.238, 9.008], [9.476, 6.781, 12.646], [3.524, 4.917, 7.835], [3.116, 3.634, 6.891], [2.152, 9.47, 10.329], [4.098, 6.416, 5.344], [4.21, 3.119, 11.312], [0.769, 2.7, 5.914], [10.211, 0.063, 13.337], [2.774, 8.664, 6.313], [2.64, 6.227, 7.476], [7.424, 1.541, 9.898], [5.498, 5.743, 5.976], [10.229, 2.955, 10.412], [1.29, 6.825, 5.388], [4.812, 10.078, 5.908], [4.436, 8.097, 10.021], [4.501, 4.503, 10.564], [0.184, 5.445, 10.724], [4.571, 0.132, 10.725], [6.309, 0.128, 6.102], [5.06, 5.32, 7.482], [6.378, 9.009, 14.773], [4.464, 5.845, 11.533], [3.39, 4.677, 9.412], [6.863, 2.955, 7.545], [2.055, 2.389, 6.87], [4.941, 2.027, 9.076], [5.538, 8.208, 12.406], [10.346, 6.828, 7.729], [1.585, 2.335, 8.429], [8.13, 5.674, 8.823], [0.63, 0.321, 12.041], [4.43, 1.948, 14.189], [7.913, 3.604, 15.119], [6.619, 6.899, 5.92], [1.319, 0.341, 10.592], [0.144, 0.661, 9.488], [6.718, 6.808, 10.644], [3.594, 10.123, 8.343], [2.75, 7.057, 6.082], [8.212, 4.663, 11.291], [5.994, 4.432, 9.945], [2.825, 2.36, 13.843], [6.418, 1.572, 5.342], [9.166, 7.465, 5.488], [10.026, 3.912, 12.856], [3.431, 10.082, 6.736], [10.021, 4.987, 5.977], [7.791, 7.989, 6.202], [2.642, 0.963, 6.372], [6.151, 4.342, 5.368], [6.517, 0.387, 7.687], [5.241, 7.25, 11.143], [1.206, 7.537, 12.013], [3.701, 9.532, 9.843], [4.088, 1.723, 10.433], [9.66, 3.036, 7.898], [7.265, 5.364, 10.14], [9.029, 7.041, 8.649], [10.364, 6.546, 6.118], [6.956, 3.012, 5.912], [6.589, 1.735, 8.572], [8.534, 3.008, 5.515], [9.867, 3.431, 6.323], [2.47, 1.501, 10.599], [5.624, 7.824, 14.008], [7.341, 9.453, 5.649], [6.312, 7.153, 23.174], [8.704, 8.902, 21.166], [3.505, 0.152, 23.121], [8.536, 5.634, 19.066], [5.983, 1.903, 21.362], [10.121, 0.149, 21.652], [6.312, 0.153, 23.174], [3.455, 8.904, 21.164], [0.468, 7.147, 17.304], [7.886, 2.645, 17.556], [1.683, 5.67, 18.149], [0.782, -0.088, 17.833], [1.118, 3.274, 14.024], [7.456, 8.902, 22.751], [1.673, 7.488, 15.743], [8.701, 1.692, 19.072], [4.87, 7.153, 21.647], [4.439, 5.359, 17.145], [3.466, 9.08, 19.059], [9.751, 3.707, 19.488], [5.108, 1.896, 17.523], [5.983, 5.402, 21.362], [3.454, 1.904, 21.164], [1.063, 0.15, 23.177], [3.454, 5.406, 21.165], [7.091, 5.316, 17.774], [8.753, 3.654, 23.126], [0.578, 3.865, 17.869], [2.208, 5.4, 22.752], [6.312, 3.654, 23.175], [0.733, 8.901, 21.364], [7.339, 8.633, 17.175], [7.457, 5.402, 22.752], [2.208, 1.9, 22.752], [8.103, 0.513, 15.849], [7.457, 1.902, 22.752], [1.062, 3.651, 23.18], [3.503, 3.653, 23.12], [7.299, 7.284, 19.39], [4.339, 7.119, 19.382], [8.704, 1.904, 21.167], [0.709, 7.143, 13.963], [4.094, 7.627, 14.486], [3.504, 7.153, 23.123], [10.12, 7.15, 21.652], [4.871, 3.654, 21.648], [4.764, 0.093, 19.584], [9.912, 0.037, 19.538], [1.557, 0.187, 16.15], [3.491, 5.192, 18.887], [0.732, 5.401, 21.365], [10.295, 1.493, 14.206], [8.662, -0.305, 13.133], [0.417, 3.471, 15.876], [0.732, 1.901, 21.367], [3.85, 1.882, 19.002], [4.745, 3.701, 19.557], [2.392, 0.413, 18.904], [1.064, 7.15, 23.177], [2.209, 8.899, 22.751], [10.12, 3.65, 21.653], [1.71, 8.523, 18.287], [8.753, 7.153, 23.126], [8.753, 0.151, 23.124], [7.444, 0.189, 18.812], [8.441, 8.906, 18.924], [4.872, 0.154, 21.649], [9.073, 2.196, 15.84], [5.982, 8.904, 21.361], [9.873, 7.217, 19.382], [8.704, 5.405, 21.167], [9.795, 5.426, 17.488], [9.848, 8.936, 17.282], [2.4, 3.305, 18.527], [4.424, 9.005, 17.269], [5.877, 7.113, 17.685], [9.581, 6.835, 15.204], [0.274, 9.243, 14.158], [4.398, 0.638, 15.218], [4.896, 3.354, 14.924], [6.096, 0.042, 16.743], [6.39, 6.388, 14.257], [3.088, 9.392, 15.485], [8.31, 5.384, 13.947], [10.266, 1.791, 17.679], [3.833, 5.376, 14.744], [1.649, 5.227, 14.032], [6.878, 0.456, 11.83], [5.392, 1.522, 12.998], [8.566, 8.959, 15.202], [6.117, 3.678, 16.706]]}, "notes_on_the_results": {"known_limit": "Where our DFT code holds a lanthanide's 4f shell in the core, it uses pslibrary's PAW files with an added f projector. That projector was set by agreement with VASP, so a repeat in VASP isn't wholly independent. "}, "run_times": ["melt and quench of 2 cells with the learned potential PET-MAD, 64 runs (163 atoms): 2,611 to 8,496 s each on 4 vCPUs (AMD EPYC, Intel Xeon).", "r²SCAN relaxation in our DFT code, 128 runs (163 atoms): 133 to 1,072 s each on 16 vCPUs (AMD EPYC, Intel Xeon).", "HSE06 single point in our DFT code, 4 runs (163 atoms): 507 to 1,267 s each on 16 vCPUs (AMD EPYC, Intel Xeon)."]}